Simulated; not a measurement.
{"formula": "BaMnRuP2", "space_group": "I-4m2", "property": "magnetic moments under pressure", "method": {"name": "r²SCAN, from cells of slightly less and more volume with the shape and atoms relaxed, at 0 K", "program": "dft", "known_error": "In our tests of r²SCAN on three strongly magnetic metals, the net moment's fall with pressure was within 12% of the measured one in two of them, but three times too small in YFe₂, and in 29 crystals whose d ln m/d ln V was 1 or more, another meta-GGA found no magnetic order in half, and typically differed by a factor of two in the rest."}, "notes": ["The remaining notes are on the crystal's structure and ground state.", "r²SCAN can give a metal moments that are too large, or that the real one lacks, and can choose the wrong order."], "caution": "The crystal's structure or ground state is in some doubt; see the notes after the results.", "values": {"log_moment_slope_with_log_volume": 1.2, "hydrostatic_bulk_modulus_GPa": 83.0}, "structure": {"cell": {"a": 3.899, "c": 12.952}, "sites": [["Ba", "2a", 0, 0, 0], ["Mn", "2c", 0, 0.5, 0.25], ["Ru", "2d", 0, 0.5, 0.75], ["P", "4e", 0, 0, 0.3499]], "relaxed_in": "r²SCAN", "starting_structure": "a calculated one from the Open Quantum Materials Database"}, "ground_state": {"method": "r²SCAN", "program": "dft", "energy_above_hull_meV_per_atom": 109, "magnetic_order": "ferromagnetic", "kind_of_order_is_decided_in_this_method": false}, "notes_on_the_results": {"notes": ["With 2% less and more volume (steps of 0.02 in ln V), and the shape and atoms relaxed, in the same magnetic order, the pressure changes by +1.74 and −1.58 GPa, which is a bulk modulus of 83.0 GPa. Each 1% of volume changes a by 0.27% and c by 0.45%.", "The integral of the spin density's size, which is 0.79 μB per atom, changes by −2.38% when squeezed and by +2.43% when stretched, so d ln m/d ln V is 1.20. The net moment changes by +0.006 and −0.006 μB per formula unit.", "The remaining notes are on the crystal's structure and ground state.", "The magnetic order is undecided, since the lowest states are too close to rank with confidence."]}, "run_times": {"this_property": ["r²SCAN relaxation in a fixed cell, 5 runs (5 atoms, 972 k-points, spin-polarised): from 12 s (2 steps) to 17 s (3 steps) on 16 vCPUs (AMD EPYC), summing to 67 s."]}}